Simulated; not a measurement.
{"formula": "ZrFeGa5", "space_group": "P4/mmm", "property": "relaxed structure and formation energy", "method": {"name": "r²SCAN", "program": "dft", "known_error": "On magnetic metals in our tests, it missed measured formation enthalpies by 0.08 eV per atom and volumes by 2% on average. Its competing phases and elements may have used any of our builds. Put on one zero, their energies agreed within 0.13 meV per atom in nine of ten, but about one magnetic run in fifty ended in another state."}, "notes": ["A learned potential took the relaxation's first steps, and DFT finished it. No distortion of lower symmetry was looked for, except any that an order of spins or orbitals brings, so the crystal may be unstable against one.", "The hull is built from a list of measured and predicted phases of these elements, in the same method. Most of those were relaxed by a learned potential and then loosely by DFT, which in a few left the potential's cell as it was.", "In our tests the cohesive energies of 22 transition metals missed by 0.4 eV per atom on average, and a compound carries its elements' errors in proportion.", "The states at the Fermi level are averaged over about 0.1 eV.", "A label such as Ga1 counts that element's sites, in the structure's order.", "The formation energy is relative to ω-Zr (lower in r²SCAN than its usual form), ferromagnetic bcc Fe and α-Ga.", "Our list of phases has no other structure of this formula, so none was compared.", "r²SCAN puts the magnetic metals Cr, Fe and Co too low in energy beside many of their compounds, so one that has been made can seem unstable, most of all where that element is among its competing phases. In our tests, the formation energies of CoSb, Co₂P, Zr₂Co, HfCo₂, FeGe, FeSi and Cr₃Si lay about 0.1 to 0.2 eV per atom above measured ones, but those of Pt's alloys with Cr or Fe (CrPt₃, FePt, FePt₃ and Fe₃Pt) lay about as far below.", "r²SCAN can give a metal moments that are too large, or that the real one lacks, and can choose the wrong order."], "structure": {"cell": {"a": 4.096, "c": 6.735}, "sites": [["Zr", "1a", 0, 0, 0], ["Fe", "1b", 0, 0, 0.5], ["Ga", "1c", 0.5, 0.5, 0], ["Ga", "4i", 0, 0.5, 0.3052]], "relaxed_in": "r²SCAN", "before_relaxation": {"source": "a calculated one from the Alexandria database", "space_group": "P4/mmm", "cell": {"a": 4.113, "c": 6.762}, "sites": [["Zr", "1a", 0, 0, 0], ["Fe", "1b", 0, 0, 0.5], ["Ga", "1c", 0.5, 0.5, 0], ["Ga", "4i", 0, 0.5, 0.3076]]}}, "values": {"formation_energy_eV_per_atom": -0.342, "energy_above_hull_meV_per_atom": 5, "cohesive_energy_eV_per_atom": 3.85, "band_gap_eV": 0.0, "states_at_fermi_level_per_eV_per_atom": 0.36, "unenhanced_sommerfeld_coefficient_mJ_per_K2_per_mol_of_atoms": 0.84, "density_g_per_cm3": 7.28, "volume_Å3_per_atom": 16.14, "magnetic_order": "antiferromagnetic", "kind_of_order_is_decided_in_this_method": true, "net_moment_μB_per_formula_unit": 0.0, "dimensions_of_bonding": 3, "is_polar": false, "nearest_neighbours_Å": {"Fe–Ga": 2.43, "Zr–Ga": 2.9}, "neighbours": {"Zr": "12 Ga at 2.90 Å and 2 Fe at 3.37 Å", "Fe": "8 Ga at 2.43 Å and 2 Zr at 3.37 Å", "Ga1": "4 Zr at 2.90 Å and 8 Ga at 2.90 Å [cuboctahedron]", "Ga2": "2 Fe at 2.43 Å, 7 Ga (1 at 2.62 and 6 at 2.90 Å) and 2 Zr at 2.90 Å"}, "lowest_mixture_of_other_formulas": [{"formula": "ZrGa3", "space_group": "I4/mmm", "share_of_atoms": 0.533, "formation_energy_eV_per_atom": -0.521, "structure_is_from": "the Materials Project"}, {"formula": "FeGa3", "space_group": "P4_2/mnm", "share_of_atoms": 0.343, "formation_energy_eV_per_atom": -0.103, "structure_is_from": "the Materials Project"}, {"formula": "ZrFe6Ga6", "space_group": "Immm", "share_of_atoms": 0.124, "formation_energy_eV_per_atom": -0.272, "structure_is_from": "the Materials Project"}], "energy_above_that_mixture_meV_per_atom": 5}, "notes_on_the_results": {"notes": ["The relaxed crystal is itself among the listed phases, one built by analogy with a form of ZrCoGa₅."]}, "run_times": {"relaxation_and_ground_state": ["The learned potential PET-OMat, first guess at the structure, which DFT may not use (7 atoms): 8 s on 4 vCPUs (Intel Xeon).", "r²SCAN single point, 10 runs: from 5 s (7 atoms, 294 k-points, light settings) to 31 s (14 atoms, 128 k-points, spin-polarised, light settings) on 4 vCPUs (AMD EPYC), summing to 2.9 min.", "r²SCAN single point (14 atoms, 392 k-points, spin-polarised): 14 s on 16 vCPUs (AMD EPYC).", "r²SCAN relaxation, 2 runs (7 atoms, 384 k-points, 5 steps): 10 to 14 s each on 4 vCPUs (AMD EPYC).", "r²SCAN relaxation, 3 runs: from 8 s (7 atoms, 720 k-points, 4 steps) to 16 s (14 atoms, 147 k-points, spin-polarised, 6 steps) on 16 vCPUs (AMD EPYC), summing to 34 s.", "r²SCAN single point with band energies (14 atoms, 392 k-points, bands at 111 k-points, spin-polarised): 27 s on 16 vCPUs (AMD EPYC).", "Together these used 34 vCPU-minutes."]}}